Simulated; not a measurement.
{"material": "Hf0.5Zr0.5O2 with Eu on 18.8% of the cation sites and compensating vacancies on 4.69% of the O sites, stress-free", "series": ["Hf0.5Zr0.5O2 with 6 X on cation sites and 3 anion vacancies, in a cell of 32 formula units, stress-free: the element X changes", "Hf0.5Zr0.5O2 with 2n Eu on cation sites and n anion vacancies, in a cell of 32 formula units, stress-free: the number n changes"], "method": "Plane-wave PAW DFT in our DFT code, with static nuclei, in a neutral periodic cell of 32 formula units, Hf13Zr13Eu6O61. Structures were searched with the learned potential PET-MAD, which also proposed the steps, and relaxed on r²SCAN+rVV10's forces at the k-point (¼, ¼, ¼). Values in r²SCAN, PBEsol and LDA are each relaxed again in that functional, on its own lattice, and HSE06's are single points on the r²SCAN+rVV10 structures. Energies, gaps and charges are taken on four k-points that include Γ, after a search for lower electronic states, which also tries spin in the main method, and in the others if the gap is narrow. A gap is between the last filled and the first empty level there, a defect's included. The smooth cutoff is centred at 570 eV, or 510 eV in HSE06. The cell's edges are free and its angles held. The polar phase's long axis is a, its polar and spacer layers alternate along b, and its polar axis is c. Space groups are those of the pure oxides. The starting state was tested for a plateau by relaxing its atoms further, towards 0.001 eV/Å, and then its cell if they moved, and any fall of over 0.5 meV per formula unit was kept. The reversed states and any minimum on a route weren't tested so. The cations are in one fixed quasi-random arrangement. The 4f shell of Eu is held in the core. Coordinations are Hoppe's effective ones, with their weighted bond lengths. The dopants' and vacancies' sites aren't searched again in the reversed state, so it can differ in energy. Uniform reversal is a climbing elastic band on which the rows of anions along c are held in step, as is the ions' net shift along a and b. The atoms are otherwise free. A barrier is its top over the starting state. That top wasn't tested for a second unstable direction, so a lower way may lie beside it. The polarisation is half the charge that a reversal moves along c, by Berry phases. Those phases, and the images' and the reversed state's energies, are at (¼, ¼, ¼). The steepest slope is the field along c at which the band's own path would run downhill throughout. Nothing is relaxed in a field, so it only estimates the intrinsic coercive field. Real films switch by nuclei and moving walls, at lower fields.", "known_errors": ["The checks against measurements give mean differences, for r²SCAN+rVV10 unless another method is named. Our marks were set beforehand. A value's is in brackets, and changes between compositions or stresses have to be within 50% of their size, with 80% going the right way.", "The polarisation by the tetragonal route, against spontaneous ones inferred from Y-doped HfO2 films: 12% off on 3 values (mark 20%). This met our marks.", "That polarisation, against √3 times the remanent one of (111) HfO2 films with Ce, Y or Zr: 2.1 times as large on 5 values (mark 20%); the changes are 46% off; 2 of 2 go the right way. This missed our marks. A remanent value counts only the part of a film that is polar and switches.", "The steepest slope of a uniform reversal's energy against its polarisation, on the route where it's least, against the coercive fields along c of (111) HfO2 films with Ce, Y or Zr: 7.7 times as large on 5 values (mark 50%). This missed our marks. Films switch by nuclei and moving walls.", "Barriers have no measured values. Other dopants weren't checked, nor the effects of vacancies or strain.", "VASP's r²SCAN+rVV10 differs by 4% on 22 barriers (of 74 meV per formula unit on average).", "In undoped crystals, on 24 barriers (of 106 meV per formula unit on average), the differences from the RPA are 5% for r²SCAN+rVV10, 7% for r²SCAN, 5% for PBEsol, 9% for LDA and 12% for HSE06.", "The free path is searched twice, the second time harder, and the lower sound one is kept. ", "Our DFT code warns that the Berry phases' mesh is coarse, but 2×2×4 k-points changed 15 polarisations by 0.3% at most.", "Another quasi-random arrangement of the dopants changed 48 uniform barriers by 11% on average, and 37 meV per formula unit at most."], "doubts": ["Some of these results are doubtful; see the notes after them."], "starting_state": {"r²SCAN+rVV10": {"a_b_c_A": [5.26, 5.147, 5.157], "volume_per_cation_site_A3": 34.9, "by_element": {"Eu": {"coordination": 6.7, "bond_A": 2.327, "bader_charge_e": 2.21}, "Hf": {"coordination": 6.5, "bond_A": 2.124, "bader_charge_e": 2.72}, "Zr": {"coordination": 6.3, "bond_A": 2.136, "bader_charge_e": 2.67}, "O": {"coordination": 3.3, "bond_A": 2.152, "bader_charge_e": -1.37}}, "mean_anion_shifts_from_fluorite_A": {"tetragonal_along_a": 0.297, "polar_along_c": 0.228, "antipolar_along_c": 0.216}}, "gap_eV": {"r²SCAN+rVV10": 4.22, "HSE06": 5.3}}, "uniform_reversal": {"by the tetragonal structure": {"motion": "The threefold oxygens go back through their fluorite sites, and the same layers end polar.", "no_band_to_a_reversed_state": "In r²SCAN+rVV10 the reversed state relaxed to a structure nearer to the tetragonal phase. It ended 0.40 Å rms from the pure tetragonal phase, with 6 atoms over 0.7 Å from its sites, and 29% of the way to the antipolar phase.", "r²SCAN+rVV10": {"tetragonal_minimum": "a distorted one, in which only 49% of the Hf and Zr that could have eight bonds keep them", "anions'_mean_travel_against_the_cations_A": 0.176, "effective_charge_of_an_anion_over_that_travel_e": -1.99, "images": {"charge_switched_uC_per_cm2": [0.0, 4.2, 8.9, 14.7, 21.0, 26.5, 30.5], "energy_meV_per_formula_unit": [0.0, 2.7, 4.8, 2.7, -4.8, -14.8, -19.3], "largest_force_left_eV_per_A": 0.04}}, "top": {"r²SCAN+rVV10": {"a_b_c_A": [5.24, 5.148, 5.162], "volume_per_cation_site_A3": 34.81, "by_element": {"Eu": {"coordination": 6.9, "bond_A": 2.337, "bader_charge_e": 2.21}, "Hf": {"coordination": 6.4, "bond_A": 2.125, "bader_charge_e": 2.72}, "Zr": {"coordination": 6.3, "bond_A": 2.137, "bader_charge_e": 2.68}, "O": {"coordination": 3.3, "bond_A": 2.154, "bader_charge_e": -1.37}}, "mean_anion_shifts_from_fluorite_A": {"tetragonal_along_a": 0.257, "polar_along_c": 0.17, "antipolar_along_c": 0.152}}, "gap_eV": {"r²SCAN+rVV10": 4.18, "HSE06": 5.25}}}, "with the layers changing roles": {"motion": "The spacer layers turn polar as the polar ones turn into spacers. Halfway is the Pbcn structure, or the tetragonal one where the antipolar shift vanishes.", "no_band_to_a_reversed_state": "In r²SCAN+rVV10 the reversed state relaxed to a structure nearer to the tetragonal phase. It ended 0.40 Å rms from the pure tetragonal phase, with 7 atoms over 0.7 Å from its sites, and 28% of the way to the antipolar phase."}, "across the cation planes": {"motion": "The threefold oxygens go on through a plane of cations, by the Pbcm structure. That moves charge the opposite way to the other two routes.", "no_band_to_a_reversed_state": "In r²SCAN+rVV10 the reversed state relaxed to a structure nearer to the tetragonal phase. It ended 0.36 Å rms from the pure tetragonal phase, with 6 atoms over 0.7 Å from its sites, and 42% of the way to the polar phase."}}, "notes_on_the_results": {"doubts": ["The cell that is listed as the polar phase is strongly distorted, and lies 33% of the way to the antipolar phase. The other energies count from it.", "Of two searches for the stress-free polar phase, before any neutral vacancy was added, the less distorted cell was kept, which lay 33% of the way to another phase or variant. The other, at 38%, was 25 meV per formula unit lower in r²SCAN+rVV10.", "In LDA, the polar phase distorted past our own limits for counting it as that phase, or changed its variant. It ended 0.33 Å rms from the pure polar phase, with 5 atoms over 0.7 Å from its sites, and 35% of the way to the antipolar phase."]}, "run_times": ["tighter r²SCAN+rVV10 relaxations of the phases in our DFT code, 12 runs (93 atoms): 66 to 371 s each on 8 vCPUs (AMD EPYC 9755, Intel Xeon 6975P-C).", "one route's r²SCAN+rVV10 relaxations and elastic bands in our DFT code, with starts and steps from PET-MAD, 3 runs (93 atoms): 611 to 1,340 s each on 8 vCPUs (AMD EPYC 9755, Intel Xeon Platinum 8488C).", "r²SCAN+rVV10 single points in our DFT code, with a search for lower electronic states and Bader charges (93 atoms): 1,582 s on 8 vCPUs (AMD EPYC 9755).", "the phases, bands and saddle relaxed again in r²SCAN, in our DFT code, with steps from PET-MAD (93 atoms): 441 s on 8 vCPUs (AMD EPYC 9755).", "tighter r²SCAN relaxations of the phases in our DFT code (93 atoms): 310 s on 8 vCPUs (AMD EPYC 9755).", "r²SCAN single points in our DFT code, with a search for lower electronic states (93 atoms): 557 s on 8 vCPUs (AMD EPYC 9755).", "the phases, bands and saddle relaxed again in PBEsol, in our DFT code, with steps from PET-MAD (93 atoms): 199 s on 8 vCPUs (AMD EPYC 9755).", "tighter PBEsol relaxations of the phases in our DFT code (93 atoms): 238 s on 8 vCPUs (AMD EPYC 9755).", "PBEsol single points in our DFT code, with a search for lower electronic states (93 atoms): 265 s on 8 vCPUs (AMD EPYC 9755).", "the phases, bands and saddle relaxed again in LDA, in our DFT code, with steps from PET-MAD (93 atoms): 279 s on 8 vCPUs (AMD EPYC 9755).", "tighter LDA relaxations of the phases in our DFT code (93 atoms): 175 s on 8 vCPUs (AMD EPYC 9755).", "LDA single points in our DFT code, with a search for lower electronic states (93 atoms): 156 s on 8 vCPUs (AMD EPYC 9755).", "HSE06 single points in our DFT code, with a search for lower electronic states (93 atoms): 49 s on one H100.", "r²SCAN+rVV10 single points in our DFT code, with a search for lower electronic states and Berry phases (93 atoms): 455 s on 8 vCPUs (AMD EPYC 9755).", "r²SCAN+rVV10 single points in our DFT code, with a search for lower electronic states (93 atoms): 297 s on 8 vCPUs (AMD EPYC 9755)."]}